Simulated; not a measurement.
{"material": "amorphous Ti₀.₉Nd₀.₁O₁.₉₅ on InGaAs₂", "family": "amorphous insulators on silicon, germanium and other cubic channels", "design": {"channel": "InGaAs2", "host": "Ti", "guest": "Nd", "share": 0.1, "nitrogen": 0}, "what": "one cell of amorphous Ti₀.₉Nd₀.₁O₁.₉₅", "formula": "Nd4Ti31O68", "method": "Quenched from the melt with the learned potential PET-MAD, which also gave the vibrations, and relaxed with its cell in r²SCAN (our DFT code). The gap with vibrations is from one snapshot, so its difference from the gap at rest is noisy. A gap is at Γ. It passes over one filled level for every 20 anions, and up to as many empty ones that are spread over fewer than ten atoms. Our DFT code is version 0.2.0, and VASP is version 6.6.1, in our patched build r10. PET-MAD gives forces in two ways, as the gradient of its energy and by a quicker direct prediction, which needn't agree with it. This cell was quenched with the gradient, and the glasses in the method's own check against measurements with the direct forces. The optical permittivity is from r²SCAN in VASP.", "check_against_measurements": {"summary": "This method failed its check, against internal photoemission from one group on 12 channels and photoemission from seven groups on silicon. Between channels, a change in the insulator's conduction edge over the channel's valence edge was 0.68 eV off (root mean square), where 0.5 was allowed and predicting no change gives 0.70. A change of insulator was 0.69 eV off for electrons, against 0.64, and 0.87 for holes, against 0.92. Without silica, both were about twice as far off as predicting no change. Against internal photoemission, the conduction edges of insulators other than silica lay 0.5 eV too low on silicon, on average, and 0.5 eV too high on germanium. Barriers for holes were 0.7 eV too high on average, and Al₂O₃'s and HfO₂'s on silicon 0.9 to 2.3 eV too high. Nine of the alloy channels weren't compared, SiGe among them. The channel's gap, which the barrier for electrons subtracts, is unchecked, as are the density, the permittivity and the bonds.", "properties": {}}, "known_limit": "Where our DFT code holds a lanthanide's 4f shell in the core, it uses pslibrary's PAW files with an added f projector. That projector was set by agreement with VASP, so a repeat in VASP isn't wholly independent.", "caveats": ["The learned potential treated Nd as La. DFT has Nd with its 4f shell in the core, so the edges leave out any 4f levels.", "By our own rule, a cell is partly crystallised if its cations' strongest Bragg peak is over half a perfect crystal's. Glassy ones have 0.15 to 0.4 of it, and some lie between.", "The hybrid's gaps of these glasses can miss those of real films by about 2 eV either way. Silica's is 9.9 eV against a measured 8.9 (Afanas'ev and Stesmans, 2000)."], "quench_ps": 14.1, "partly_crystallised": false, "density_g_cm3": 3.766, "optical_permittivity_zz": 4.553, "gap_ev": {"r2scan": 3.482, "hse06": 4.676, "dielectric_dependent_pbe0": 5.149, "dielectric_dependent_pbe0_with_vibrations": 4.849}, "cations": {"Nd": {"anions_around": 6.75, "median_bond_angstrom": 2.409}, "Ti": {"anions_around": 5.29, "median_bond_angstrom": 1.914}}, "largest_force_left_ev_angstrom": 0.051, "structure_from_learned_potential": {"lattice_angstrom": [[11.175, 0.0, 0.0], [0.0, 11.175, 0.0], [0.0, 0.0, 11.175]], "sites_fractional": [["O", 0.5198, 0.1361, 0.8532], ["Ti", 0.344, 0.2246, 0.8468], ["Ti", 0.9484, 0.5937, 0.8743], ["Ti", 0.1494, 0.4191, 0.9417], ["O", 0.3627, 0.171, 0.694], ["O", 0.0499, 0.718, 0.5554], ["O", 0.3513, 0.5988, 0.2084], ["Ti", 0.0235, 0.2413, 0.1931], ["Ti", 0.4869, 0.0226, 0.7314], ["Ti", 0.0553, 0.4646, 0.6702], ["O", 0.75, 0.43, 0.655], ["O", 0.7891, 0.5925, 0.4743], ["Ti", 0.2406, 0.7381, 0.2179], ["Ti", 0.3377, 0.9704, 0.0017], ["O", 0.6045, 0.9097, 0.7783], ["O", 0.6384, 0.2275, 0.0767], ["O", 0.206, 0.4604, 0.5968], ["O", 0.215, 0.8854, 0.0664], ["Ti", 0.8243, 0.3031, 0.7094], ["O", 0.3748, 0.3791, 0.4549], ["Ti", 0.6009, 0.2636, 0.9229], ["Nd", 0.1636, 0.0482, 0.6453], ["O", 0.0035, 0.2085, 0.3545], ["O", 0.7067, 0.8317, 0.9906], ["O", 0.1937, 0.2947, 0.8518], ["O", 0.7558, 0.7555, 0.2557], ["O", 0.5937, 0.5934, 0.1297], ["Ti", 0.6856, 0.6956, 0.39], ["O", 0.1678, 0.9181, 0.4671], ["Ti", 0.9811, 0.5727, 0.1565], ["O", 0.1701, 0.837, 0.7259], ["O", 0.2198, 0.2015, 0.4987], ["Ti", 0.7709, 0.9285, 0.3224], ["O", 0.9169, 0.4353, 0.2288], ["O", 0.3872, 0.3783, 0.1991], ["O", 0.7744, 0.592, 0.8511], ["O", 0.085, 0.1019, 0.143], ["Ti", 0.9905, 0.788, 0.6944], ["O", 0.2183, 0.7155, 0.3735], ["O", 0.4182, 0.9865, 0.406], ["O", 0.4309, 0.2797, 0.9874], ["O", 0.5987, 0.3754, 0.2343], ["Ti", 0.8286, 0.8228, 0.0899], ["O", 0.4075, 0.4109, 0.7663], ["O", 0.5049, 0.1564, 0.2865], ["O", 0.7388, 0.2473, 0.8355], ["Nd", 0.4464, 0.1788, 0.4863], ["O", 0.8212, 0.7647, 0.6703], ["O", 0.3955, 0.8809, 0.8534], ["Nd", 0.4214, 0.5463, 0.58], ["O", 0.1389, 0.3457, 0.1021], ["O", 0.7599, 0.4402, 0.056], ["Ti", 0.4154, 0.5252, 0.8737], ["O", 0.1716, 0.4192, 0.3168], ["O", 0.8485, 0.1866, 0.5931], ["O", 0.0819, 0.8248, 0.2369], ["O", 0.8751, 0.9489, 0.1995], ["O", 0.9385, 0.5762, 0.6985], ["O", 0.6047, 0.631, 0.6411], ["Ti", 0.555, 0.8263, 0.9229], ["O", 0.1415, 0.6046, 0.1445], ["O", 0.9577, 0.8919, 0.0102], ["O", 0.8697, 0.2232, 0.1507], ["O", 0.3609, 0.7457, 0.5568], ["O", 0.5363, 0.6628, 0.9147], ["Ti", 0.7541, 0.6047, 0.6684], ["Ti", 0.3207, 0.8002, 0.7181], ["Ti", 0.5047, 0.5206, 0.2362], ["Ti", 0.4818, 0.2467, 0.1522], ["O", 0.9754, 0.6265, 0.3246], ["O", 0.1115, 0.5264, 0.8175], ["Ti", 0.6685, 0.557, 0.9796], ["Ti", 0.8586, 0.2077, 0.4291], ["O", 0.2925, 0.4914, 0.9855], ["Ti", 0.2134, 0.3583, 0.4665], ["O", 0.9964, 0.4867, 0.9987], ["Ti", 0.9012, 0.4917, 0.3983], ["O", 0.5755, 0.4411, 0.915], ["O", 0.3911, 0.0845, 0.119], ["Ti", 0.0587, 0.9413, 0.1219], ["O", 0.909, 0.8733, 0.4247], ["O", 0.5804, 0.0768, 0.6146], ["Ti", 0.3151, 0.856, 0.4396], ["O", 0.8814, 0.6655, 0.0657], ["O", 0.4798, 0.8899, 0.0558], ["O", 0.9966, 0.4217, 0.5034], ["O", 0.355, 0.6412, 0.7695], ["O", 0.9823, 0.3363, 0.74], ["O", 0.2764, 0.0807, 0.8957], ["Ti", 0.4711, 0.9865, 0.2408], ["O", 0.998, 0.739, 0.8557], ["O", 0.3575, 0.9532, 0.6369], ["O", 0.9709, 0.9486, 0.6755], ["Ti", 0.7583, 0.343, 0.1807], ["Ti", 0.0434, 0.7883, 0.4114], ["Nd", 0.7619, 0.9585, 0.6198], ["O", 0.6246, 0.9534, 0.2415], ["O", 0.7679, 0.0759, 0.4029], ["O", 0.5465, 0.6009, 0.3756], ["O", 0.6742, 0.8383, 0.4577], ["O", 0.3593, 0.8457, 0.2621], ["O", 0.7882, 0.3442, 0.3746], ["Ti", 0.2449, 0.4613, 0.1811]]}, "structure_after_r2scan": {"lattice_angstrom": [[11.048, -0.155, 0.281], [-0.155, 10.953, 0.15], [0.281, 0.15, 11.485]], "sites_fractional": [["O", 0.5332, 0.1816, 0.8195], ["Ti", 0.3524, 0.2441, 0.8315], ["Ti", 0.9453, 0.5823, 0.8696], ["Ti", 0.1485, 0.4203, 0.9469], ["O", 0.36, 0.1799, 0.6831], ["O", 0.0434, 0.7232, 0.5532], ["O", 0.3506, 0.6059, 0.2102], ["Ti", 0.0151, 0.2453, 0.1973], ["Ti", 0.4946, 0.0551, 0.7175], ["Ti", 0.0559, 0.4558, 0.6676], ["O", 0.7562, 0.4105, 0.6681], ["O", 0.8, 0.5799, 0.4943], ["Ti", 0.2418, 0.7452, 0.2163], ["Ti", 0.3534, 0.9667, 0.9934], ["O", 0.6066, 0.9327, 0.7658], ["O", 0.6246, 0.2476, 0.0812], ["O", 0.2105, 0.4556, 0.6009], ["O", 0.2261, 0.8789, 0.0741], ["Ti", 0.8268, 0.2785, 0.7148], ["O", 0.3713, 0.3883, 0.4494], ["Ti", 0.6074, 0.2871, 0.9228], ["Nd", 0.1687, 0.0406, 0.6423], ["O", 0.9991, 0.2101, 0.354], ["O", 0.7121, 0.7852, 0.966], ["O", 0.1941, 0.2899, 0.8662], ["O", 0.7377, 0.7203, 0.301], ["O", 0.586, 0.6106, 0.1296], ["Ti", 0.6664, 0.677, 0.4404], ["O", 0.1754, 0.9249, 0.4765], ["Ti", 0.9792, 0.5739, 0.162], ["O", 0.1618, 0.8287, 0.7309], ["O", 0.2169, 0.2016, 0.4969], ["Ti", 0.7592, 0.8899, 0.3147], ["O", 0.9087, 0.4321, 0.2349], ["O", 0.4005, 0.3858, 0.1911], ["O", 0.7749, 0.5776, 0.8467], ["O", 0.0879, 0.1036, 0.1522], ["Ti", 0.9841, 0.7866, 0.6915], ["O", 0.2107, 0.715, 0.3721], ["O", 0.4138, 0.9898, 0.4169], ["O", 0.425, 0.272, 0.9824], ["O", 0.6262, 0.4114, 0.2595], ["Ti", 0.8571, 0.8335, 0.0337], ["O", 0.4136, 0.4072, 0.7689], ["O", 0.5028, 0.1677, 0.2834], ["O", 0.7573, 0.248, 0.8596], ["Nd", 0.439, 0.1906, 0.4761], ["O", 0.813, 0.7572, 0.67], ["O", 0.3887, 0.8484, 0.8703], ["Nd", 0.4111, 0.5445, 0.5834], ["O", 0.136, 0.3519, 0.1057], ["O", 0.7556, 0.4612, 0.0534], ["Ti", 0.4194, 0.5297, 0.8736], ["O", 0.1766, 0.4143, 0.3127], ["O", 0.8422, 0.1634, 0.5962], ["O", 0.0844, 0.834, 0.2436], ["O", 0.8604, 0.9093, 0.173], ["O", 0.9428, 0.5737, 0.698], ["O", 0.6103, 0.6165, 0.6208], ["Ti", 0.5623, 0.8392, 0.8999], ["O", 0.1425, 0.6087, 0.1483], ["O", 0.9924, 0.9253, 0.9886], ["O", 0.8662, 0.2254, 0.1509], ["O", 0.3504, 0.7471, 0.5627], ["O", 0.5314, 0.6646, 0.906], ["Ti", 0.7579, 0.5891, 0.6739], ["Ti", 0.317, 0.7987, 0.7242], ["Ti", 0.508, 0.528, 0.247], ["Ti", 0.4605, 0.2352, 0.1374], ["O", 0.974, 0.622, 0.327], ["O", 0.1062, 0.5156, 0.8152], ["Ti", 0.6644, 0.5948, 0.984], ["Ti", 0.8521, 0.1898, 0.4336], ["O", 0.2921, 0.4987, 0.9851], ["Ti", 0.2064, 0.3612, 0.464], ["O", 0.9959, 0.4945, 0.0035], ["Ti", 0.8971, 0.4771, 0.4089], ["O", 0.5745, 0.454, 0.9217], ["O", 0.3861, 0.0762, 0.129], ["Ti", 0.0722, 0.9461, 0.1215], ["O", 0.8978, 0.8612, 0.4172], ["O", 0.5823, 0.0976, 0.5922], ["Ti", 0.3078, 0.8474, 0.4377], ["O", 0.8876, 0.6814, 0.0865], ["O", 0.5208, 0.9379, 0.0135], ["O", 0.0116, 0.4232, 0.5036], ["O", 0.3567, 0.6346, 0.766], ["O", 0.9888, 0.314, 0.7275], ["O", 0.3086, 0.0769, 0.8911], ["Ti", 0.4704, 0.9965, 0.26], ["O", 0.9653, 0.7408, 0.8598], ["O", 0.364, 0.9556, 0.6639], ["O", 0.9686, 0.9476, 0.6658], ["Ti", 0.7511, 0.3546, 0.1681], ["Ti", 0.0291, 0.7698, 0.4034], ["Nd", 0.7605, 0.9521, 0.5984], ["O", 0.6176, 0.9391, 0.2469], ["O", 0.7705, 0.0544, 0.3968], ["O", 0.5233, 0.6012, 0.3929], ["O", 0.6554, 0.8359, 0.4699], ["O", 0.3625, 0.8521, 0.2616], ["O", 0.7893, 0.3373, 0.4091], ["Ti", 0.2502, 0.4663, 0.1783]]}, "run_times": ["r²SCAN and HSE06 on the channel's crystal in our DFT code (8 atoms): 279 s on 16 vCPUs (AMD EPYC).", "melt and quench of the insulator on the channel with PET-MAD, 10 runs (230 atoms): 731 to 1,534 s each on 16 vCPUs (AMD EPYC, Intel Xeon).", "r²SCAN relaxation of the stack in our DFT code, 10 runs (230 atoms): 352 to 694 s each on 16 vCPUs (Intel Xeon).", "melt, quench and vibrations of the glass with PET-MAD, on its energy's gradient, 6 runs (103 atoms): 3,393 to 3,507 s each on 4 vCPUs (AMD EPYC).", "r²SCAN relaxation of the glass in our DFT code, 6 runs (103 atoms): 175 to 406 s each on 16 vCPUs (AMD EPYC, Intel Xeon).", "levels of the glass in our DFT code, once with HSE06 and twice with dielectric-dependent PBE0, 6 runs (103 atoms): 270 to 417 s each on 16 vCPUs (AMD EPYC)."]}